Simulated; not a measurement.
{"formula": "La2O3", "space_group": "P-3m1", "property": "point defect", "of": {"defect": "interstitial P"}, "method": {"name": "HSE06 supercell at one k-point, with the atoms relaxed from where r²SCAN left them after a search in PBEsol, and corrected for its size, with r²SCAN's changes of energy in a larger supercell of 120 atoms", "program": "VASP 6.6.1, with our DFT code for the band gap and the permittivities, and pydefect 0.10.1 for the correction", "known_error": "This sort of defect wasn't checked systematically, but donors' levels deeper than 0.1 eV were 0.3 eV from measured ones on average, and anion vacancies' 0.5 eV; those tests had no larger supercell and no relaxation in the hybrid. This method failed a later check on impurities of many sorts, though it would have passed without the cases in Ge. It missed 11 of 52 measured levels, and we allowed at most a fifth. With each missed one put at a band edge, it was off by 17% of the gap on average, and a guess of mid-gap by 24%. That leaves out 54 more, which it hadn't settled or hadn't been run for. Of the 33 in hosts other than Ge it missed 2, and was off by 9%, against that guess's 24%."}, "notes": ["Charges from +5 to −3 were calculated, in a supercell of 60 atoms whose images lie 10.0 Å apart. There, at one mean-value k-point, away from Γ, VASP relaxed 35 defect structures with PBEsol, and then, with r²SCAN, the best at each charge that the defect held. A relaxation stops, often at its first step in the second functional, once it is predicted to gain under 4 meV more in the first or 8 meV in the second, and that gain is counted. One that runs out of steps may have up to 50 meV left. The size correction (after Kumagai and Oba) uses a static permittivity of 26 to 27 by axis.", "Only its likeliest places were calculated, so a lower one may have been missed.", "The remaining notes are on the crystal's structure and ground state.", "The gap in r²SCAN is typically 20 to 30% too narrow, by our tests."], "caution": "Some of these results are doubtful; see the notes after them.", "structure": {"cell": {"a": 3.935, "c": 6.126}, "sites": [["La", "2d", "1/3", "2/3", 0.2461], ["O", "1a", 0, 0, 0], ["O", "2d", "1/3", "2/3", 0.6461]], "relaxed_in": "r²SCAN", "starting_structure": "a calculated one from the Materials Project"}, "values": {"stable_charges": null, "transition_levels": null}, "ground_state": {"method": "r²SCAN", "program": "our DFT code", "energy_above_hull_meV_per_atom": 0, "magnetic_order": "none"}, "notes_on_the_results": {"notes": ["VASP then relaxed the perfect cell and ten of the defect's structures in HSE06, on the same lattice. The perfect cell's atoms moved by up to 0.01 Å, which gained 0.01 eV, and the defect's structures were given the same moves beforehand. The valence-band top is the perfect cell's highest level, moved by r²SCAN's step from its k-point to the true top. The gap of 5.28 eV is HSE06's by our DFT code on r²SCAN's structure, less the 0.01 eV by which relaxing narrowed it at the cell's k-point.", "With r²SCAN, VASP also relaxed the states that are stable or nearly so in a larger supercell, of 120 atoms whose images lie 13.6 Å apart, and corrected them likewise. That changed their energies by +0.14 eV at +5, −0.04 eV at +4, −0.06 eV at +3, +0.11 eV at +2, −0.04 eV at +1, −0.06 eV at 0, −0.12 eV at −1, −0.13 eV at −2 and −0.76 eV at −3. HSE06 wasn't run in that cell, and its energies at those charges are given the same changes. A still larger cell might move a level by up to as much again, either way.", "Its levels in HSE06 aren't settled, since not every run finished soundly.", "Counting from the valence-band top, the study from r²SCAN's energies, in HSE06's gap of 5.29 eV on r²SCAN's structure, has (+5/+3) at 2.10 eV; (+3/−1) at 3.17 eV; (−1/−3) at 3.62 eV.", "These further numbers aren't settled. A state at a charge of −3 isn't counted, since in the hybrid even the atoms far from the defect moved a long way. If it is counted, then by HSE06's own states, at +5, +4, +3, +2, +1, 0, −1, −2 and −3, (+5/+3) lies 2.33 eV above the valence-band top, (+3/−1) lies 2.08 eV below the conduction-band bottom, (−1/−3) lies 1.93 eV below the conduction-band bottom and the metastable (+3/+2) lies 0.74 eV below the conduction-band bottom.", "This defect has settled charges or levels only in r²SCAN, so no other functional confirms them. The defect wasn't calculated in DD-RSH-CAM."]}, "run_times": {"this_property": ["Our DFT code, r²SCAN single point (5 atoms, 144 k-points): 5 s on 4 vCPUs (AMD EPYC).", "Our DFT code, HSE06 single point with band energies (5 atoms, 75 k-points, bands at 7 k-points): 27 s on 16 vCPUs (AMD EPYC).", "Our DFT code, r²SCAN single point with band energies (5 atoms, 288 k-points, bands at 4 k-points): 5 s on 4 vCPUs (AMD EPYC).", "Our DFT code, r²SCAN DFPT Γ-point phonons, permittivity and Born charges with their ground state (5 atoms, 144 k-points, further k-points of its own for the field's response): 17 s on 4 vCPUs (AMD EPYC).", "pydefect, finite-size charge corrections, 67 runs: 2 to 5 s each on 4 vCPUs (AMD EPYC), summing to 2.6 min.", "Its runs, timed or not, include those on the perfect crystal, and the semilocal search for the defect's structures."]}}